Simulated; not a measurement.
{"title": "On bare bixbyite Sc₂O₃(111), Ga(CH₃)₃ converts the oxide: one Sc atom leaves with CH₃ ligands, and the rest of the reagent stays", "sort": "conversion", "process": "A model of a step in thermal atomic layer etching. Materials and reagents are varied systematically, so this pair needn't be a known or workable etch.", "surface": "bare bixbyite Sc₂O₃(111). The reacting atom is one of the top Sc atoms, chosen for its low coordination. It starts with 5 O as neighbours.", "notation": "Each energy is that of its equation's right side less the left, so it's negative where energy is released. What isn't in square brackets is a gas.", "series": [{"series": "On oxides, Ga(CH₃)₃ converts the oxide: a metal atom leaves with CH₃ ligands, and the rest of the reagent stays", "what_changes": "the surface", "here": "bare bixbyite Sc₂O₃(111)"}, {"series": "On the (111) face of a bixbyite oxide, Ga(CH₃)₃ converts the oxide: a metal atom leaves with CH₃ ligands, and the rest of the reagent stays", "what_changes": "the compound", "here": "Sc₂O₃"}, {"series": "On bare bixbyite Sc₂O₃(111), a reagent converts the oxide: one Sc atom leaves with CH₃ ligands, and the rest of the reagent stays", "what_changes": "the reagent", "here": "Ga(CH₃)₃"}, {"series": "On bare bixbyite Sc₂O₃(111), M(CH₃)₃ converts the oxide: one Sc atom leaves with CH₃ ligands, and the rest of the reagent stays", "what_changes": "the central atom M", "here": "Ga"}], "method": {"slab": "The slab was cut from the crystal, at r²SCAN+rVV10's lattice, as a stoichiometric and nonpolar one whose ending the learned potential PET-MAD chose. Both its sides were relaxed in r²SCAN+rVV10 before its lowest atoms were held. For this record DFT relaxed all but the 34 held atoms of the slab's 120 (Sc₄₈O₇₂), in a periodic cell of 13.88 by 13.88 Å at 60° (1.67 nm²) that is 27.5 Å high.", "dft": "Plane-wave PAW DFT in our DFT code, with a cutoff of 570 eV (around which the plane waves fade out), the Γ point alone, Gaussian smearing of 0.02 eV and a dipole correction. Each gas is one molecule in a box, at the same cutoff. Structures were converged on r²SCAN+rVV10's own forces, to 0.03 eV/Å unless a doubt says otherwise, by our optimiser, in which a learned potential only chooses the next point. Each energy is then a single point with a search for lower electronic states, magnetic ones included. The values in HSE06-D3(BJ), rev-vdW-DF2, RPBE and ωB97M-V are such single points on r²SCAN+rVV10's structures, and not those methods' own minima or saddles. RPBE has no dispersion term, so can put a state that dispersion binds, as it does a large adsorbed molecule, far too high.", "search": "Each changed surface was searched with the potential PET-MAD-S 1.6, learned from r²SCAN without spin, with D3(BJ) added, in 432 relaxations from random starts, short hot dynamics, ligands placed anew and hops of anions. Only forms in which every ligand is whole and bonded to some metal atom or the new centre, and no other metal atom has moved by over 1.6 Å, were counted. Those counts include a deeper search, from new starts and with more moves of anions, for the surface with 1 Ga in place of its Sc atom. Molecules' shapes and spins were searched with the learned potential OrbMol-v2. DFT relaxed the lowest one or few of each, and its own lowest is given. A lower form may exist."}, "known_errors": ["This sort of step hasn't been checked against measurements on surfaces.", "A search with twice the effort and another seed led DFT to a form of one of the changed surfaces over 0.1 eV lower in 11 of 46 repeated cases (by up to 1.33 eV). Those repeats were made without any deeper search. On halides, slabs with 1.5 to 2.1 times the atoms changed 12 cases' energies by 0.076 eV on average (2.1% of their mean size), and by at most 0.22. VASP, on the same structures and where it found the same total moments, changed 26 cases' energies by 0.035 eV on average (1.3% of their mean size), and by at most 0.18. A finer k-mesh changed 24 cases' energies by 0.007 eV on average (0.2% of their mean size), and by at most 0.08.", "With two or more ligands on the atom, one search alone can miss a far lower form. ", "Molecules and crystals passed our check of the changes between like cases, against measured or tabulated enthalpies, which include the vibrations that these energies lack. r²SCAN+rVV10's mean errors, with their shares of the enthalpies' mean size, were 0.17 eV (5%) for 19 sublimations of halides, 0.10 eV (9%) for 13 gaseous dimers and adducts, 0.31 eV (33%) for 9 gas reactions that each exchange two to four F for Cl (half of it from InF₃ alone) and 0.33 eV (35%) for 4 reactions that form gaseous acetylacetonates. In the first two groups its values mostly lie above the enthalpies. On r²SCAN+rVV10's structures the four shares were 4, 8, 50 and 52% in HSE06-D3(BJ); 11, 10, 39 and 46% in rev-vdW-DF2; 43, 42, 41 and 53% in RPBE; 4, 5, 35 and 24% in ωB97M-V.", "Energies are electronic ones, extrapolated to no smearing, with no zero-point, thermal or entropy terms and no spin–orbit coupling. They hold for this slab and coverage, and the slab's size wasn't varied for this case.", "These are differences between minima. No barrier was calculated, nor any decomposition of the ligands, and each gas is the one written molecule, though some would condense or form larger ones.", "A conversion counts from the free reagent and the bare surface, so it includes the binding of all that stays. The merely adsorbed reagent may lie far lower, so a negative value doesn't show that the oxide is etched."], "values": [{"quantity": "energy of the conversion", "definition": "[the starting surface] + Ga(CH₃)₃ → [the surface with 1 Ga in place of its Sc atom] + Sc(CH₃)₃", "eV": {"r²SCAN+rVV10": 5.27, "HSE06-D3(BJ)": 5.39, "rev-vdW-DF2": 5.26, "RPBE": 5.03, "ωB97M-V": 5.29}, "agreement": "The 4 methods with dispersion agree on the sign, and span 0.13 eV, or 2% of r²SCAN+rVV10's value. RPBE, without dispersion, has the same sign as r²SCAN+rVV10."}], "states": {"about": "All of these are r²SCAN+rVV10's, unless a key names another method. An atom's number is its place in the cell, and a bonded neighbour is any atom within about 1.3 times the sum of the covalent radii. A slab's gap and edges are those of the whole thin slab at its k-points, surface states and underside included, so they aren't the material's own. Where a molecule has no bound empty level, its LUMO is a state of its box. The dipole is the whole cell's, and is positive where its positive end is on top. Numbers differ from state to state. Positions are those of the reacting atom, its ligands and their bonded neighbours, or of the atoms around a vacancy, with the vacuum along +z.", "each": [{"state": "the starting surface", "formula": "Sc₄₈O₇₂", "bonded_neighbours_Å": {"Sc23": "O100 2.03, O74 2.04, O104 2.08, O101 2.09, O83 2.23"}, "bonds_that_tie_it_to_the_surface_Å": {"Sc23": [2.03, 2.04, 2.08, 2.09, 2.23]}, "bader_charges_e": {"Sc23": 2.08}, "gap_eV": {"r²SCAN+rVV10": 4.13, "HSE06-D3(BJ)": 5.11}, "band_edges_from_the_vacuum_eV": {"r²SCAN+rVV10": {"highest_filled": -6.4, "lowest_empty": -2.27}, "HSE06-D3(BJ)": {"highest_filled": -7.08, "lowest_empty": -1.97}}, "dipole_e_Å": 0.0, "positions_Å": "Sc23 18.87 11.12 12.78; O74 19.23 11.01 10.78; O83 17.01 12.08 12.01; O100 17.41 9.79 13.26; O101 19.23 13.15 13.15; O104 20.63 10.08 13.15"}, {"state": "Ga(CH₃)₃", "formula": "GaC₃H₉", "bonded_neighbours_Å": {"Ga1": "C2 1.96, C10 1.96, C6 1.96"}, "bader_charges_e": {"Ga1": 1.31, "C10": -0.41}}, {"state": "the surface with 1 Ga in place of its Sc atom", "formula": "GaSc₄₇O₇₂", "bonded_neighbours_Å": {"Ga120": "O99 1.89, O103 1.92, O73 1.92, O100 1.93"}, "bonds_that_tie_it_to_the_surface_Å": {"Ga120": [1.89, 1.92, 1.92, 1.93]}, "bader_charges_e": {"Ga120": 1.93}, "gap_eV": {"r²SCAN+rVV10": 3.98, "HSE06-D3(BJ)": 4.96}, "band_edges_from_the_vacuum_eV": {"r²SCAN+rVV10": {"highest_filled": -6.25, "lowest_empty": -2.27}, "HSE06-D3(BJ)": {"highest_filled": -6.93, "lowest_empty": -1.97}}, "dipole_e_Å": 0.0, "positions_Å": "O73 19.23 11.02 10.79; O99 17.57 9.89 13.10; O100 19.23 12.94 13.07; O103 20.59 10.11 13.10; Ga120 18.98 11.07 12.70"}, {"state": "Sc(CH₃)₃", "formula": "ScC₃H₉", "bonded_neighbours_Å": {"Sc1": "C2 2.18, C10 2.18, C6 2.18"}, "bader_charges_e": {"Sc1": 1.87, "C2": -0.54, "C6": -0.54, "C10": -0.54}, "homo_lumo_gap_eV": {"r²SCAN+rVV10": 3.4, "HSE06-D3(BJ)": 4.2}, "positions_Å": "Sc1 9.01 8.07 8.26; C2 7.30 7.92 6.91; H3 7.45 8.64 6.10; H4 7.18 6.93 6.44; H5 6.34 8.18 7.37; C6 9.28 10.06 9.11; H7 9.95 10.10 9.97; H8 9.73 10.70 8.33; H9 8.34 10.55 9.40; C10 10.84 7.21 7.45; H11 11.67 7.16 8.17; H12 10.71 6.22 7.01; H13 11.19 7.87 6.64"}]}, "run_times": ["r²SCAN+rVV10 relaxation in our DFT code, with the learned potential PET-MAD choosing the steps, 2 runs (120 atoms): 40 to 53 s each on 16 vCPUs (AMD EPYC).", "r²SCAN+rVV10 single point in our DFT code, with a search for lower electronic states, 2 runs (120 atoms): 96 to 177 s each on 16 vCPUs (AMD EPYC, Intel Xeon).", "search for low forms with the learned potential PET-MAD and D3(BJ), 4 runs (120 to 122 atoms): 2,216 to 4,020 s each on 16 vCPUs (AMD EPYC, Intel Xeon).", "search for low forms with the learned potential PET-MAD and D3(BJ) (120 atoms): 2,030 s on 32 vCPUs (Intel Xeon).", "rev-vdW-DF2 single point in our DFT code, with a search for lower electronic states, 2 runs (120 atoms): 44 to 80 s each on 16 vCPUs (AMD EPYC).", "RPBE single point in our DFT code, with a search for lower electronic states, 2 runs (120 atoms): 34 to 97 s each on 16 vCPUs (AMD EPYC, Intel Xeon 6975P-C).", "HSE06-D3(BJ) single point in our DFT code, with a search for lower electronic states (120 atoms): 22 s on one H200.", "ωB97M-V single point in our DFT code, with a search for lower electronic states (120 atoms): 44 s on one H200.", "search for a molecule's low forms with the learned potential OrbMol-v2, 2 runs (13 atoms): 24 to 29 s each on 8 vCPUs (AMD EPYC).", "r²SCAN+rVV10 relaxation of a molecule in our DFT code, with the learned potential OrbMol-v2 choosing the steps, 2 runs (13 atoms): 18 to 45 s each on 16 vCPUs (AMD EPYC).", "r²SCAN+rVV10 single point of a molecule in our DFT code, with a search for lower electronic states, 2 runs (13 atoms): 48 to 278 s each on 8 vCPUs (AMD EPYC, Intel Xeon).", "rev-vdW-DF2 single point of a molecule in our DFT code, with a search for lower electronic states, 2 runs (13 atoms): 28 to 99 s each on 8 vCPUs (AMD EPYC, Intel Xeon).", "RPBE single point of a molecule in our DFT code, with a search for lower electronic states, 2 runs (13 atoms): 14 to 89 s each on 8 vCPUs (AMD EPYC, Intel Xeon).", "HSE06-D3(BJ) single point of a molecule in our DFT code, with a search for lower electronic states (13 atoms): 14 s on one H200.", "ωB97M-V single point of a molecule in our DFT code, with a search for lower electronic states (13 atoms): 19 s on one H200.", "HSE06-D3(BJ) single point in our DFT code, with a search for lower electronic states (120 atoms): 22 s on one H100.", "ωB97M-V single point in our DFT code, with a search for lower electronic states (120 atoms): 47 s on one H100.", "HSE06-D3(BJ) single point of a molecule in our DFT code, with a search for lower electronic states (13 atoms): 73 s on 16 vCPUs (Intel Xeon).", "ωB97M-V single point of a molecule in our DFT code, with a search for lower electronic states (13 atoms): 93 s on 16 vCPUs (AMD EPYC)."]}